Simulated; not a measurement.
{"series": "Films of Mo3Sn (space group Pm-3n) with diffuse faces", "what_changes": "the face and the current's direction", "about": "These values are gathered from the members' own records, and the series may have further members that aren't given here. A pair of members is compared in the methods that have both. The methods disagree on it if two put it in opposite orders, each by more than any stated margin, and it's otherwise too close to tell if one is within that margin. Signs are counted likewise. A percentage is null where the mean size is within the margin. Agreement between methods doesn't show that they're right.", "quantities": [{"quantity": "the resistivity at 10 nm and 295 K, in µΩ cm", "methods_and_checks": ["Plane-wave PAW DFT, on perfect crystals, each at its functional's own 0 K lattice. Each film or square line is a flawless single crystal at 295 K, with the bulk's bands, and with walls that are assumed to scatter every electron diffusely. Grain boundaries, liners, surface states and confinement are left out, so the narrowest widths only show that model's limit. It's solved in the relaxation-time approximation, in which each state takes the transport time of the nearest patch of the Fermi surface in the bulk's full Boltzmann solution for scattering by phonons. A mean is over 192 evenly spread orientations, as for long grains in series. This model passed its lab check on elemental metals' films. With diffuse faces the main method differed from 16 measured rises in resistivity of thin single-crystal films, of 6 elemental metals and nearly all from one laboratory, by 39% on average (12 too low), where our limit for passing is 50%, and gave about half of the one magnet's. It differed from 12 less certain values by a factor of 1.5 on average. An earlier study of this model missed a stricter limit on more films. Lines are unchecked. No compound has a firm check. The indices count a conventional cell whose a, b and c are 5.09, 5.09 and 5.09 Å."], "members": [{"member": "(001), with the current along [100]", "r²SCAN": 22.5, "PBEsol": 21.9, "RPBE": 24.7, "r²SCAN with spin–orbit coupling": 23.3}, {"member": "(001), with the current at right angles to [100]", "r²SCAN": 22.5, "PBEsol": 21.9, "RPBE": 24.7, "r²SCAN with spin–orbit coupling": 23.3}, {"member": "(110), with the current along [001]", "r²SCAN": 22.3, "PBEsol": 21.7, "RPBE": 24.5, "r²SCAN with spin–orbit coupling": 23.0}, {"member": "(110), with the current at right angles to [001]", "r²SCAN": 21.7, "PBEsol": 21.1, "RPBE": 23.9, "r²SCAN with spin–orbit coupling": 22.1}, {"member": "(111), with the current along [10-1]", "r²SCAN": 22.0, "PBEsol": 21.4, "RPBE": 24.2, "r²SCAN with spin–orbit coupling": 22.5}, {"member": "(111), with the current at right angles to [10-1]", "r²SCAN": 22.0, "PBEsol": 21.4, "RPBE": 24.2, "r²SCAN with spin–orbit coupling": 22.5}], "agreement": {"margin": 0.2, "all methods": {"on_each_member's_sign": {"agree": 6, "disagree": 0}, "on_each_pair's_order": {"agree": 11, "disagree": 0, "too_close_to_tell": 4}}, "PBEsol against r²SCAN": {"on_each_member's_sign": {"agree": 6, "disagree": 0}, "on_each_pair's_order": {"agree": 11, "disagree": 0, "too_close_to_tell": 4}, "mean_difference": -0.6, "mean_absolute_difference_as_percent_of_the_mean_size": 2.7, "mean_absolute_difference_in_changes_between_members_as_percent_of_their_mean_size": 0.0}, "RPBE against r²SCAN": {"on_each_member's_sign": {"agree": 6, "disagree": 0}, "on_each_pair's_order": {"agree": 11, "disagree": 0, "too_close_to_tell": 4}, "mean_difference": 2.2, "mean_absolute_difference_as_percent_of_the_mean_size": 9.9, "mean_absolute_difference_in_changes_between_members_as_percent_of_their_mean_size": 0.0}, "r²SCAN with spin–orbit coupling against r²SCAN": {"on_each_member's_sign": {"agree": 6, "disagree": 0}, "on_each_pair's_order": {"agree": 11, "disagree": 0, "too_close_to_tell": 4}, "mean_difference": 0.617, "mean_absolute_difference_as_percent_of_the_mean_size": 2.8, "mean_absolute_difference_in_changes_between_members_as_percent_of_their_mean_size": 53.4}}}]}